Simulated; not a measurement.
{"formula": "K2FeIO6", "space_group": "Fm-3m", "property": "band gap", "method": {"name": "HSE06, without phonons or spin–orbit coupling, but for the values that name the coupling", "program": "dft", "known_error": "In our tests on 44 magnetic insulators of 3d metals, HSE06 missed the measured gap, mostly an edge of absorption, by 0.7 eV on average, and was usually too wide."}, "notes": ["Whether the gap is direct is judged in the zone of the magnetic cell, which is twice as large as the crystal's primitive cell and folds its bands.", "That is with the moments along c, and is only an estimate, since a magnet's band edges may be other states in the two methods.", "The remaining notes are on the crystal's structure and ground state.", "r²SCAN can choose the wrong magnetic order, or give one to a crystal that really has none."], "caution": "The crystal's structure or ground state is in some doubt; see the notes after the results.", "structure": {"cell": {"a": 7.84}, "sites": [["K", "8c", 0.25, 0.25, 0.25], ["Fe", "4a", 0, 0, 0], ["I", "4b", 0.5, 0.5, 0.5], ["O", "24e", 0.2588, 0, 0]], "relaxed_in": "r²SCAN", "starting_structure": "a calculated one from the Alexandria database"}, "values": {"band_gap_eV": 2.32, "gap_type": "indirect", "least_direct_gap_eV": 2.36, "band_gap_with_spin_orbit_eV": 2.32}, "ground_state": {"method": "r²SCAN", "program": "dft", "energy_above_hull_meV_per_atom": 60, "band_gap_eV": 1.15, "band_gap_with_spin_orbit_eV": 1.15, "magnetic_order": "antiferromagnetic"}, "notes_on_the_results": {"notes": ["Spin–orbit coupling doesn't change the gap in r²SCAN on this structure, and so is taken not to change HSE06's.", "The remaining notes are on the crystal's structure and ground state.", "In its magnetic order, a distortion strains the crystal by up to 0.2%, which is averaged out in the structure that is given."]}, "run_times": {"this_property": ["HSE06 single point with band energies (20 atoms, 32 k-points, bands at 3 k-points, spin-polarised): 40 s on 16 vCPUs (Intel Xeon)."]}}